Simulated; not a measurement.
{"formula": "RbAgMoCl6", "space_group": "P312", "property": "effective masses", "method": {"name": "r²SCAN+U+rVV10 without spin–orbit coupling or phonons, as the bare bands' conductivity masses, averaged over each edge's carriers at 300 K", "program": "The DFT code and BoltzTraP2 26.3.1"}, "notes": ["A carrier's mass is the harmonic mean over directions.", "The distance to the next band is the least at one k-point, among the states within 0.1 eV of the edge.", "A density-of-states mass is that of one band with both spins which would hold as many carriers.", "The moments are held in their order, which a real crystal may have lost at 300 K. Another order, even of nearly the same energy, can halve or double a heavy mass.", "These masses can depend strongly on the U, and with the same U two codes differed by a quarter in one of our tests. Real carriers in such a crystal may hop as small polarons, which are left out.", "Coordinates of k are in the reciprocal axes of the conventional cell.", "The remaining notes are on the crystal's structure and ground state.", "r²SCAN+U+rVV10 can choose the wrong magnetic order, or give one to a crystal that really has none."], "caution": "Some of these results are doubtful; see the notes after them.", "values": {"electron_mass_mₑ": 1.5, "electron_masses_by_direction_mₑ": {"in the ab plane": 1.1, "along c": 4.3}, "electron_density_of_states_mass_mₑ": 0.94, "effective_density_of_conduction_states_at_300_K_per_cm3": 2.3e+19, "conduction_bottom_at": "Γ", "distance_to_the_next_conduction_band_of_its_spin_eV": 2.95, "distance_to_the_conduction_bottom_of_the_other_spin_eV": 1.74, "hole_mass_mₑ": 4.9, "hole_masses_by_direction_mₑ": {"in the ab plane": 4.2, "along c": 7.0}, "hole_density_of_states_mass_mₑ": 3.7, "effective_density_of_valence_states_at_300_K_per_cm3": 1.8e+20, "valence_top_at": "near k = (0.34, 0.33, 0.08)", "distance_to_the_next_valence_band_of_its_spin_eV": 0.0, "distance_to_the_valence_top_of_the_other_spin_eV": 0.2}, "structure": {"cell": {"a": 6.717, "c": 6.957}, "sites": [["Rb", "1a", 0, 0, 0], ["Ag", "1d", "1/3", "2/3", 0.5], ["Mo", "1f", "2/3", "1/3", 0.5], ["Cl", "6l", 0.3818, 0.0353, 0.7007]], "relaxed_in": "r²SCAN+U+rVV10 (U = 2.7 eV on Mo)", "starting_structure": "a calculated one from the Alexandria database"}, "ground_state": {"method": "r²SCAN+U+rVV10", "program": "dft", "energy_above_hull_meV_per_atom": 78, "magnetic_order": "ferromagnetic", "kind_of_order_is_decided_in_this_method": false}, "notes_on_the_results": {"notes": ["The gap of these bands, 0.20 eV, is well under HSE06's, 1.14, so their edges may be other states than the real ones, or have other shapes.", "The remaining notes are on the crystal's structure and ground state.", "The magnetic order is undecided, since the lowest states are too close to rank with confidence.", "The gap depends on the order: in r²SCAN+U+rVV10 and on the same k-points, another state, with opposed spins and no net moment, has a gap that is 0.06 eV wider.", "The gap in r²SCAN+U+rVV10 may be too narrow, but a U on Mo or W can also open a gap in a crystal that is really a metal."], "on_the_method": {"known_error": "We have no test on magnets or on bands as narrow as its holes', whose masses depend strongly on the functional and the U, and whose real carriers often hop as small polarons."}}, "run_times": {"this_property": ["r²SCAN+U+rVV10 single point with band energies, 5 runs (9 atoms, 150 k-points, spin-polarised): from 15 s (bands at 34 k-points) to 64 s (bands at 320 k-points) on 16 vCPUs (Intel Xeon), summing to 2.8 min.", "r²SCAN+U+rVV10 single point with band energies (9 atoms, 150 k-points, bands at 1 k-point, spin-polarised): 36 s on 4 vCPUs (Intel Xeon).", "BoltzTraP2, band interpolation and Boltzmann transport (9 atoms, 5 bands, 157 irreducible k-points): 3 s on 4 vCPUs (AMD EPYC).", "Together these used 47 vCPU-minutes."]}}